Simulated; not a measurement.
{"series": "Ions by the loss of Br from MBrI3, in the gas", "what_changes": "the central atom, M", "about": "These values are gathered from the members' own records, and the series may have further members that aren't given here. A pair of members is compared in the methods that have both. The methods disagree on it if two put it in opposite orders, each by more than any stated margin, and it's otherwise too close to tell if one is within that margin. Signs are counted likewise. A percentage is null where the mean size is within the margin. Agreement between methods doesn't show that they're right.", "quantities": [{"quantity": "the threshold at 0 K of dissociative attachment, with the electron on what is lost, in eV", "methods_and_checks": ["A threshold is the least energy that an electron has to bring for the parts at rest, with no barrier or resonance calculated, and a negative one means that the step gives out energy. Single points in PySCF, in a triple-zeta basis with diffuse functions (quadruple zeta for CCSD(T)), on ωB97X-D3(BJ) structures, with a shared spin–orbit shift and, unless the value is vertical, zero-point energy. A member may never have been made. Each ion has the lowest form that any start reached. Other isomers weren't searched for, and may lie lower. Thresholds of attachment aren't checked against measurements."], "members": [{"member": "e⁻ + CBrI3 → CI3 + Br⁻", "ωB97M-V": -1.09, "PBE0-D3(BJ)": -1.17, "r²SCAN-D4": -1.35, "B2GP-PLYP-D3(BJ)": -1.03, "CCSD(T)": -1.12}, {"member": "e⁻ + SiBrI3 → SiI3 + Br⁻", "ωB97M-V": 0.33, "PBE0-D3(BJ)": 0.24, "r²SCAN-D4": 0.13, "B2GP-PLYP-D3(BJ)": 0.29, "CCSD(T)": 0.27}, {"member": "e⁻ + GeBrI3 → GeI3 + Br⁻", "ωB97M-V": -0.38, "PBE0-D3(BJ)": -0.37, "r²SCAN-D4": -0.48, "B2GP-PLYP-D3(BJ)": -0.3, "CCSD(T)": -0.34}, {"member": "e⁻ + SnBrI3 → SnI3 + Br⁻", "ωB97M-V": -0.42, "PBE0-D3(BJ)": -0.43, "r²SCAN-D4": -0.53, "B2GP-PLYP-D3(BJ)": -0.39, "CCSD(T)": -0.39}], "agreement": {"margin": 0.05, "all methods": {"on_each_member's_sign": {"agree": 4, "disagree": 0}, "on_each_pair's_order": {"agree": 5, "disagree": 0, "too_close_to_tell": 1}}, "PBE0-D3(BJ) against ωB97M-V": {"on_each_member's_sign": {"agree": 4, "disagree": 0}, "on_each_pair's_order": {"agree": 5, "disagree": 0, "too_close_to_tell": 1}, "mean_difference": -0.0425, "mean_absolute_difference_as_percent_of_the_mean_size": 8.6, "mean_absolute_difference_in_changes_between_members_as_percent_of_their_mean_size": 8.6}, "r²SCAN-D4 against ωB97M-V": {"on_each_member's_sign": {"agree": 4, "disagree": 0}, "on_each_pair's_order": {"agree": 5, "disagree": 0, "too_close_to_tell": 1}, "mean_difference": -0.168, "mean_absolute_difference_as_percent_of_the_mean_size": 30.2, "mean_absolute_difference_in_changes_between_members_as_percent_of_their_mean_size": 13.3}, "B2GP-PLYP-D3(BJ) against ωB97M-V": {"on_each_member's_sign": {"agree": 4, "disagree": 0}, "on_each_pair's_order": {"agree": 5, "disagree": 0, "too_close_to_tell": 1}, "mean_difference": 0.0325, "mean_absolute_difference_as_percent_of_the_mean_size": 9.5, "mean_absolute_difference_in_changes_between_members_as_percent_of_their_mean_size": 9.1}, "CCSD(T) against ωB97M-V": {"on_each_member's_sign": {"agree": 4, "disagree": 0}, "on_each_pair's_order": {"agree": 5, "disagree": 0, "too_close_to_tell": 1}, "mean_difference": -0.005, "mean_absolute_difference_as_percent_of_the_mean_size": 7.2, "mean_absolute_difference_in_changes_between_members_as_percent_of_their_mean_size": 8.4}}}, {"quantity": "the threshold at 0 K of dissociative ionisation, in eV", "methods_and_checks": ["A threshold is the least energy that an electron has to bring for the parts at rest, with no barrier or resonance calculated, and a negative one means that the step gives out energy. Single points in PySCF, in a triple-zeta basis with diffuse functions (quadruple zeta for CCSD(T)), on ωB97X-D3(BJ) structures, with a shared spin–orbit shift and, unless the value is vertical, zero-point energy. A member may never have been made. Each ion has the lowest form that any start reached. Other isomers weren't searched for, and may lie lower. The check that follows covers only the members that are marked as within it. On 16 measured thresholds of dissociative ionisation (of halomethanes, three hydrides and three carbonyls), ωB97M-V is off by a mean of 0.25 eV (2.1%), which passes the limit of 3% that was set beforehand, as do its trends."], "members": [{"member": "e⁻ + CBrI3 → CI3⁺ + Br + 2 e⁻", "note": "It's within the check.", "ωB97M-V": 9.67, "PBE0-D3(BJ)": 9.57, "r²SCAN-D4": 9.41, "B2GP-PLYP-D3(BJ)": 9.55, "CCSD(T)": 9.6}, {"member": "e⁻ + SiBrI3 → SiI3⁺ + Br + 2 e⁻", "ωB97M-V": 10.78, "PBE0-D3(BJ)": 10.8, "r²SCAN-D4": 10.76, "B2GP-PLYP-D3(BJ)": 10.7, "CCSD(T)": 10.73}, {"member": "e⁻ + GeBrI3 → GeI3⁺ + Br + 2 e⁻", "ωB97M-V": 10.5, "PBE0-D3(BJ)": 10.52, "r²SCAN-D4": 10.51, "B2GP-PLYP-D3(BJ)": 10.45, "CCSD(T)": 10.47}, {"member": "e⁻ + SnBrI3 → SnI3⁺ + Br + 2 e⁻", "ωB97M-V": 10.55, "PBE0-D3(BJ)": 10.54, "r²SCAN-D4": 10.57, "B2GP-PLYP-D3(BJ)": 10.48, "CCSD(T)": 10.51}], "agreement": {"margin": 0.05, "all methods": {"on_each_member's_sign": {"agree": 4, "disagree": 0}, "on_each_pair's_order": {"agree": 5, "disagree": 0, "too_close_to_tell": 1}}, "PBE0-D3(BJ) against ωB97M-V": {"on_each_member's_sign": {"agree": 4, "disagree": 0}, "on_each_pair's_order": {"agree": 5, "disagree": 0, "too_close_to_tell": 1}, "mean_difference": -0.0175, "mean_absolute_difference_as_percent_of_the_mean_size": 0.4, "mean_absolute_difference_in_changes_between_members_as_percent_of_their_mean_size": 11.5}, "r²SCAN-D4 against ωB97M-V": {"on_each_member's_sign": {"agree": 4, "disagree": 0}, "on_each_pair's_order": {"agree": 5, "disagree": 0, "too_close_to_tell": 1}, "mean_difference": -0.0625, "mean_absolute_difference_as_percent_of_the_mean_size": 0.7, "mean_absolute_difference_in_changes_between_members_as_percent_of_their_mean_size": 25.7}, "B2GP-PLYP-D3(BJ) against ωB97M-V": {"on_each_member's_sign": {"agree": 4, "disagree": 0}, "on_each_pair's_order": {"agree": 5, "disagree": 0, "too_close_to_tell": 1}, "mean_difference": -0.08, "mean_absolute_difference_as_percent_of_the_mean_size": 0.8, "mean_absolute_difference_in_changes_between_members_as_percent_of_their_mean_size": 6.5}, "CCSD(T) against ωB97M-V": {"on_each_member's_sign": {"agree": 4, "disagree": 0}, "on_each_pair's_order": {"agree": 5, "disagree": 0, "too_close_to_tell": 1}, "mean_difference": -0.0475, "mean_absolute_difference_as_percent_of_the_mean_size": 0.5, "mean_absolute_difference_in_changes_between_members_as_percent_of_their_mean_size": 3.8}}}, {"quantity": "the threshold at 0 K of dissociative attachment, with the electron on what remains, in eV", "methods_and_checks": ["A threshold is the least energy that an electron has to bring for the parts at rest, with no barrier or resonance calculated, and a negative one means that the step gives out energy. Single points in PySCF, in a triple-zeta basis with diffuse functions (quadruple zeta for CCSD(T)), on ωB97X-D3(BJ) structures, with a shared spin–orbit shift and, unless the value is vertical, zero-point energy. A member may never have been made. Each ion has the lowest form that any start reached. Other isomers weren't searched for, and may lie lower. Thresholds of attachment aren't checked against measurements."], "members": [{"member": "e⁻ + CBrI3 → CI3⁻ + Br", "ωB97M-V": -0.23, "PBE0-D3(BJ)": -0.23, "r²SCAN-D4": -0.43, "B2GP-PLYP-D3(BJ)": -0.18, "CCSD(T)": -0.32}, {"member": "e⁻ + SiBrI3 → SiI3⁻ + Br", "ωB97M-V": 0.22, "PBE0-D3(BJ)": 0.38, "r²SCAN-D4": 0.42, "B2GP-PLYP-D3(BJ)": 0.37, "CCSD(T)": 0.28}, {"member": "e⁻ + GeBrI3 → GeI3⁻ + Br", "ωB97M-V": -0.96, "PBE0-D3(BJ)": -0.78, "r²SCAN-D4": -0.79, "B2GP-PLYP-D3(BJ)": -0.76, "CCSD(T)": -0.85}, {"member": "e⁻ + SnBrI3 → SnI3⁻ + Br", "ωB97M-V": -1.1, "PBE0-D3(BJ)": -0.97, "r²SCAN-D4": -0.97, "B2GP-PLYP-D3(BJ)": -1.03, "CCSD(T)": -1.04}], "agreement": {"margin": 0.05, "all methods": {"on_each_member's_sign": {"agree": 4, "disagree": 0}, "on_each_pair's_order": {"agree": 6, "disagree": 0}}, "PBE0-D3(BJ) against ωB97M-V": {"on_each_member's_sign": {"agree": 4, "disagree": 0}, "on_each_pair's_order": {"agree": 6, "disagree": 0}, "mean_difference": 0.118, "mean_absolute_difference_as_percent_of_the_mean_size": 18.7, "mean_absolute_difference_in_changes_between_members_as_percent_of_their_mean_size": 12.2}, "r²SCAN-D4 against ωB97M-V": {"on_each_member's_sign": {"agree": 4, "disagree": 0}, "on_each_pair's_order": {"agree": 6, "disagree": 0}, "mean_difference": 0.075, "mean_absolute_difference_as_percent_of_the_mean_size": 27.9, "mean_absolute_difference_in_changes_between_members_as_percent_of_their_mean_size": 26.4}, "B2GP-PLYP-D3(BJ) against ωB97M-V": {"on_each_member's_sign": {"agree": 4, "disagree": 0}, "on_each_pair's_order": {"agree": 6, "disagree": 0}, "mean_difference": 0.118, "mean_absolute_difference_as_percent_of_the_mean_size": 18.7, "mean_absolute_difference_in_changes_between_members_as_percent_of_their_mean_size": 11.3}, "CCSD(T) against ωB97M-V": {"on_each_member's_sign": {"agree": 4, "disagree": 0}, "on_each_pair's_order": {"agree": 6, "disagree": 0}, "mean_difference": 0.035, "mean_absolute_difference_as_percent_of_the_mean_size": 12.7, "mean_absolute_difference_in_changes_between_members_as_percent_of_their_mean_size": 12.8}}}]}